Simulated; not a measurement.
{"formula": "Mn2P", "space_group": "P-62m", "property": "surface energy and work function", "of": {"face": "(1 0 -1 0)", "terminations": ["Mn, with P at 0.33 Å, Mn at 0.77 Å and Mn at 2.03 Å beneath it as cut", "Mn, with P at 0.40 Å, Mn at 0.75 Å and MnP at 2.12 Å beneath it as cut"]}, "method": {"name": "r²SCAN on a slab", "program": "dft", "known_error": "In our r²SCAN tests on four faces of Fe and Ni, work functions were 0.25 to 1.0 eV too low, and Fe's mean surface energy matched measurement; other magnets' are untested."}, "notes": ["The slab was started in the crystal's magnetic order, and no other was tried at the face.", "The surface stress is rough: in our test on one face of a metal, it went from 0.8 to 1.9 N/m with the mesh and the thickness.", "The moments are sizes, for each element's outermost atoms, however deep those lie. Each is within a sphere whose radius is about 0.4 of its atom's shortest bond, so a change in that bond at the face changes the value by that alone.", "The cut breaks 28.6 Mn–P (2.30 to 2.57 Å) and 19.1 Mn–Mn (2.68 to 2.70 Å) bonds per nm², for the two new faces together.", "The slab's two sides differ, so its energy and stress are their means, and any pair of numbers is in the order of the terminations.", "The slab is bare and stoichiometric. A learned potential (PET-OMat) chose its cut and starting positions, from which r²SCAN relaxed it, with its middle held. A reconstruction may have been missed, and no other thickness was tried.", "The remaining notes are on the crystal's structure and ground state.", "A real form can lie above another if it is made at high pressure or temperature. DFT can also misrank two forms, as r²SCAN puts rutile above anatase, and hcp Co above bcc.", "r²SCAN can give a metal moments that are too large, or that the real one lacks, and can choose the wrong order.", "r²SCAN's large moments on Mn made several metals' volumes over 5% too large in our tests."], "caution": "The crystal's structure or ground state is in some doubt; see the notes after the results.", "structure": {"cell": {"a": 6.163, "c": 3.405}, "sites": [["Mn", "3f", 0.4068, 0, 0], ["Mn", "3g", 0.7437, 0, 0.5], ["P", "1a", 0, 0, 0], ["P", "2d", "1/3", "2/3", 0.5]], "relaxed_in": "r²SCAN", "starting_structure": "a measured one from the Crystallography Open Database", "slab": {"atoms": 18, "thickness_A": 10.7, "surface_cell": {"a": 3.41, "b": 6.16, "gamma": 90.0}}}, "values": {"mean_surface_energy_J_per_m2": 1.66, "work_function_eV": [3.96, 4.25], "mean_tensile_surface_stress_averaged_over_directions_N_per_m": -0.4, "outer_atoms_move_out_from_slab_middle_A": [{"Mn": -0.08}, {"Mn": 0.06}], "moment_within_spheres_of_topmost_atoms_μB": [{"Mn": 3.62}, {"Mn": 3.82}], "their_moment_within_spheres_in_the_crystal_μB": [{"Mn": 3.47}, {"Mn": 3.24}]}, "ground_state": {"method": "r²SCAN", "program": "dft", "energy_above_hull_meV_per_atom": 13, "magnetic_order": "ferrimagnetic", "kind_of_order_is_decided_in_this_method": false}, "notes_on_the_results": {"notes": ["The remaining notes are on the crystal's structure and ground state.", "The crystal lies 13 meV per atom above another structure of this formula, one built by analogy with a form of V₂P, in space group Pnma.", "The magnetic order is undecided, since the lowest states are too close to rank with confidence.", "A non-collinear magnetic order, of which none was calculated, is likely to be lower.", "In its magnetic order, a distortion shifts atoms by up to 0.10 Å, which is averaged out in the structure that is given."]}, "run_times": {"this_property": ["The learned potential PET-OMat, first guess at the structure, which DFT may not use (9 atoms): 7 s on 4 vCPUs (AMD EPYC).", "The learned potential PET-OMat, screening and relaxations of candidate slabs, 3 runs (at most 96 atoms): from 41 s (1 face) to 3.5 min (12 faces) on 16 vCPUs, summing to 5.0 min.", "r²SCAN relaxation in a fixed cell, 3 runs (spin-polarised, cell with vacuum): from 79 s (18 atoms, 66 k-points, 7 steps) to 3.2 min (45 atoms, 36 k-points, 6 steps) on 16 vCPUs (AMD EPYC), summing to 6.6 min.", "r²SCAN single point, 6 runs (spin-polarised): from 35 s (9 atoms, 1,620 k-points) to 3.9 min (45 atoms, 64 k-points, cell with vacuum) on 16 vCPUs (AMD EPYC), summing to 10 min.", "Together these used 5.8 vCPU-hours.", "These runs were for 3 cuts of its faces together."]}}